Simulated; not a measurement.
{"formula": "Cr2NiIr", "space_group": "P4/mmm", "property": "magnetic moments under pressure", "method": {"name": "r²SCAN, from cells of slightly less and more volume with the shape and atoms relaxed, at 0 K", "program": "dft", "known_error": "In our tests of r²SCAN on three strongly magnetic metals, the net moment's fall with pressure was within 12% of the measured one in two of them, but three times too small in YFe₂, and in 29 crystals whose d ln m/d ln V was 1 or more, another meta-GGA found no magnetic order in half, and typically differed by a factor of two in the rest."}, "notes": ["r²SCAN can give V, Cr or Mn moments that are too large, or that the real metal lacks, and may then make it far too soft. In one test, on ten metals in which a third or more of the atoms were of those elements and had at least 1 μB, three bulk moduli were 24 to 43% below the measured ones, and the rest within 18%.", "The values leave out spin–orbit coupling.", "The remaining notes are on the crystal's structure and ground state.", "r²SCAN can give a metal moments that are too large, or that the real one lacks, and can choose the wrong order.", "r²SCAN's large moments on Cr made several metals' volumes over 5% too large in our tests."], "values": {"log_moment_slope_with_log_volume": 1.68, "hydrostatic_bulk_modulus_GPa": 196}, "structure": {"cell": {"a": 3.684, "c": 3.705}, "sites": [["Cr", "2e", 0, 0.5, 0.5], ["Ni", "1a", 0, 0, 0], ["Ir", "1c", 0.5, 0.5, 0]], "relaxed_in": "r²SCAN", "starting_structure": "a calculated one from the Alexandria database"}, "ground_state": {"method": "r²SCAN", "program": "dft", "energy_above_hull_meV_per_atom": 0, "magnetic_order": "antiferromagnetic"}, "notes_on_the_results": {"notes": ["With 2% less and more volume (steps of 0.02 in ln V), and the shape and atoms relaxed, in the same magnetic order, the pressure changes by +4.12 and −3.72 GPa, which is a bulk modulus of 196 GPa. Each 1% of volume changes a by 0.37% and c by 0.26%.", "The integral of the spin density's size, which is 1.45 μB per atom, changes by −3.40% when squeezed and by +3.30% when stretched, so d ln m/d ln V is 1.68."]}, "run_times": {"this_property": ["r²SCAN relaxation in a fixed cell, 5 runs (4 atoms, 4,056 k-points, spin-polarised, 1 step): 26 to 32 s each on 16 vCPUs (Intel Xeon), summing to 2.4 min."]}}